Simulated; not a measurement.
{"formula": "Sn", "space_group": "Fd-3m", "property": "Bader charges", "method": {"name": "r²SCAN, with Bader's analysis of the density", "program": "our DFT code", "known_error": "In our tests on over 100 crystals, our DFT code's and VASP's mean charges of an element differed by 0.01 e in the median, and by about 0.3 e at most, in perchlorates, where our DFT code's match a calculation with all the electrons."}, "notes": ["A Bader charge is not an oxidation state: in a salt it's usually smaller, and in an alloy it also counts how the atoms share the space.", "Our own script averages the atoms' charges, and gives any maximum of the density on a bond between two like atoms of a non-metal or metalloid to those atoms.", "Electrons between the atoms, as in an electride, count as an atom's unless the density has a maximum there.", "The values leave out spin–orbit coupling."], "caution": "The crystal's structure or ground state is in some doubt; see the notes after the results.", "structure": {"origin_choice": 2, "cell": {"a": 6.566}, "sites": [["Sn", "8a", 0.125, 0.125, 0.125]], "relaxed_in": "r²SCAN", "starting_structure": "a measured one from the Crystallography Open Database"}, "values": {"mean_charges_e": {"Sn": 0.0}, "mean_basin_volumes_Å3": {"Sn": 35.4}}, "ground_state": {"method": "r²SCAN", "program": "our DFT code", "energy_above_hull_meV_per_atom": 0, "magnetic_order": "none"}, "notes_on_the_results": {"notes": ["The remaining notes are on the crystal's structure and ground state.", "The ground state's bands, in r²SCAN, touch or overlap only slightly, and that functional can close a real gap."]}, "run_times": {"this_property": ["Our DFT code, r²SCAN single point with Bader charges (2 atoms, 14×14×14 k-mesh): 2 s on 4 vCPUs (AMD EPYC)."]}}